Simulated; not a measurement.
{"material": "AlN with Nd on 33.3% of the cation sites, stress-free", "series": ["AlN with 16 X on cation sites, in a cell of 48 formula units, stress-free: the element X changes", "AlN with n Nd on cation sites, in a cell of 48 formula units, stress-free: the number n changes"], "method": "Plane-wave PAW DFT in our DFT code, with static nuclei, in a neutral periodic cell of 48 formula units, Al32Nd16N48. Structures were searched with the learned potential PET-MAD, which also proposed the steps, and relaxed on r²SCAN+rVV10's forces at the k-point (¼, ¼, ¼). Values in r²SCAN, PBEsol and LDA are each relaxed again in that functional, on its own lattice, and HSE06's are single points on the r²SCAN+rVV10 structures. Energies, gaps and charges are taken on four k-points that include Γ, after a search for lower electronic states, which also tries spin in the main method, and in the others if the gap is narrow. A gap is between the last filled and the first empty level there, a defect's included. The smooth cutoff is centred at 570 eV, or 510 eV in HSE06. The cell's size and c/a are free, and it keeps its hexagonal or cubic shape. The cations are in one fixed quasi-random arrangement. The 4f shell of Nd is held in the core. Coordinations are Hoppe's effective ones, with their weighted bond lengths. The layered structure is the wurtzite's own cell, relaxed with each column's mean buckling held at zero, so it needn't be a minimum. Rock salt and zinc blende have a quasi-random arrangement of their own. Two cells' levels are lined up by the mean electrostatic potential at their N atoms. There is no vibrational, surface or interface energy.", "known_errors": ["The checks against measurements give mean differences, for r²SCAN+rVV10 unless another method is named. Our marks were set beforehand. A value's is in brackets, and changes between compositions or stresses have to be within 50% of their size, with 80% going the right way.", "The lattice constant a, against AlScN and GaScN films: 0.8% off on 13 values (mark 1%); the changes are 31% off; 9 of 9 go the right way. This met our marks.", "The ratio c/a, against AlScN, AlBN, GaScN and ZnMgO films: 0.9% off on 20 values (mark 1.5%); the changes are 33% off; 12 of 12 go the right way. This met our marks.", "The HSE06 gap, against AlScN, AlBN, AlYN and ZnMgO films: 12% off on 13 values (mark 10%); the changes are 39% off; 7 of 8 go the right way. This missed our marks.", "The dopant's share past which rock salt is lower than wurtzite, against where it first appears in films: 33% off on 4 values (mark 25%). This missed our marks. It's 49% against 35 to 40% in AlScN, 37% against 58% in ZnMgO, and 19% against 30% in AlCrN.", "Other dopants weren't checked, nor the effects of vacancies or strain.", "VASP's r²SCAN+rVV10 differs by 1% on 7 energies (of 339 meV per formula unit on average).", "In undoped crystals, on 33 energies (of 350 meV per formula unit on average), the differences from the RPA are 3% for r²SCAN+rVV10, 5% for r²SCAN, 9% for PBEsol, 6% for LDA and 4% for HSE06.", "A doped cell's stress-free phases are searched twice, the second time harder. So a lower form may remain.", "Another quasi-random arrangement of the dopants changed 36 energies between phases by 5% on average, and 27 meV per formula unit at most."], "energy_over_the_wurtzite_phase_meV_per_formula_unit": {"layered hexagonal (held flat)": {"r²SCAN+rVV10": 290.0, "r²SCAN": 287.1, "PBEsol": 250.0, "LDA": 258.3, "HSE06": 273.9, "methods_agree_on_the_sign": "yes"}, "zinc blende": {"r²SCAN+rVV10": 63.2, "r²SCAN": 63.6, "PBEsol": 64.1, "LDA": 63.7, "HSE06": 69.9, "methods_agree_on_the_sign": "yes"}}, "lowest_of_these": {"r²SCAN+rVV10": "wurtzite", "r²SCAN": "wurtzite", "PBEsol": "wurtzite", "LDA": "wurtzite", "HSE06": "wurtzite"}, "changes": {"from": "AlN, stress-free", "the layered hexagonal (held flat) phase's energy over the wurtzite phase's, in meV per formula unit": {"r²SCAN+rVV10": 72.6, "r²SCAN": 59.7, "PBEsol": 65.3, "LDA": 77.1, "HSE06": 58.0, "methods_agree_on_the_sign": "yes"}, "the zinc blende phase's energy over the wurtzite phase's, in meV per formula unit": {"r²SCAN+rVV10": 15.3, "r²SCAN": 15.3, "PBEsol": 19.6, "LDA": 18.6, "HSE06": 17.6, "methods_agree_on_the_sign": "yes"}, "the wurtzite phase's gap, in eV": {"r²SCAN+rVV10": -2.33, "r²SCAN": -2.31, "PBEsol": -1.99, "LDA": -2.24, "HSE06": -2.37, "methods_agree_on_the_sign": "yes"}, "the wurtzite phase's last filled and first empty levels, in eV": {"HSE06": [0.62, -1.75]}}, "phases": {"wurtzite": {"search": "PET-MAD relaxed 51 starts, of which 51 kept this phase, and r²SCAN+rVV10 refined 2.", "r²SCAN+rVV10": {"a_A": 3.365, "c_A": 5.334, "c_over_a": 1.585, "mean_u": 0.3856, "least_and_most_buckling_of_a_column_A": [0.24, 0.85], "volume_per_cation_site_A3": 26.16, "by_element": {"Al": {"coordination": 3.9, "bond_A": 1.928, "bader_charge_e": 2.47}, "Nd": {"coordination": 4.0, "bond_A": 2.319, "bader_charge_e": 1.83}, "N": {"coordination": 3.1, "bond_A": 1.963, "bader_charge_e": -2.26}}}, "r²SCAN": {"a_A": 3.373, "c_A": 5.345}, "PBEsol": {"a_A": 3.37, "c_A": 5.315}, "LDA": {"a_A": 3.341, "c_A": 5.276}, "gap_eV": {"r²SCAN+rVV10": 2.56, "r²SCAN": 2.59, "PBEsol": 2.12, "LDA": 2.18, "HSE06": 3.26}}, "layered hexagonal (held flat)": {"r²SCAN+rVV10": {"a_A": 3.554, "c_A": 4.862, "c_over_a": 1.368, "mean_u": 0.5, "least_and_most_buckling_of_a_column_A": [0.0, 0.0], "volume_per_cation_site_A3": 26.6, "by_element": {"Al": {"coordination": 3.7, "bond_A": 1.93, "bader_charge_e": 2.47}, "Nd": {"coordination": 4.4, "bond_A": 2.346, "bader_charge_e": 1.85}, "N": {"coordination": 3.0, "bond_A": 1.958, "bader_charge_e": -2.26}}}, "r²SCAN": {"a_A": 3.554, "c_A": 4.92}, "PBEsol": {"a_A": 3.575, "c_A": 4.737}, "LDA": {"a_A": 3.553, "c_A": 4.662}, "gap_eV": {"r²SCAN+rVV10": 1.47, "r²SCAN": 1.47, "PBEsol": 1.28, "LDA": 1.23, "HSE06": 2.2}, "last_filled_and_first_empty_levels'_shifts_from_the_wurtzite_phase_eV": {"HSE06": [0.54, -0.52]}}, "rock salt": {"search": "PET-MAD relaxed 27 starts, of which 0 kept this phase, and r²SCAN+rVV10 refined 2.", "not_found": "In r²SCAN+rVV10 it distorted past our own limit of 0.40 Å rms. It ended 0.85 Å rms from that lattice's sites. That end lies at +261.9 meV per formula unit from the wurtzite phase."}, "zinc blende": {"search": "PET-MAD relaxed 27 starts, of which 0 kept this phase, and r²SCAN+rVV10 refined 2.", "r²SCAN+rVV10": {"a_A": 4.708, "volume_per_cation_site_A3": 26.09, "by_element": {"Al": {"coordination": 3.9, "bond_A": 1.924, "bader_charge_e": 2.47}, "Nd": {"coordination": 4.0, "bond_A": 2.321, "bader_charge_e": 1.81}, "N": {"coordination": 3.1, "bond_A": 1.959, "bader_charge_e": -2.25}}}, "r²SCAN": {"a_A": 4.719}, "PBEsol": {"a_A": 4.707}, "LDA": {"a_A": 4.669}, "gap_eV": {"r²SCAN+rVV10": 2.71, "r²SCAN": 2.72, "PBEsol": 2.23, "LDA": 2.32, "HSE06": 3.38}, "last_filled_and_first_empty_levels'_shifts_from_the_wurtzite_phase_eV": {"HSE06": [-0.1, 0.03]}}}, "r²SCAN+rVV10_structure_of_the_wurtzite_phase": {"cell_A": [[10.096, 0.0, 0.0], [0.0, 11.658, 0.0], [0.0, 0.0, 10.667]], "fractional_positions": {"Al": "0.9990 0.0210 0.9928; 0.1675 0.2412 0.9978; 0.9957 0.1538 0.2408; 0.9931 0.0176 0.5020; 0.1400 0.2601 0.5011; 0.9894 0.1723 0.7465; 0.1559 0.4113 0.7504; 0.9903 0.6792 0.2739; 0.1552 0.9342 0.2665; 0.9834 0.4976 0.5203; 0.9850 0.6701 0.7459; 0.1528 0.9211 0.7552; 0.3285 0.1693 0.2662; 0.5111 0.4043 0.2613; 0.5209 0.2495 0.4738; 0.3351 0.4921 0.0105; 0.5008 0.7408 0.9931; 0.5239 0.9228 0.2634; 0.5255 0.7513 0.5077; 0.5171 0.9034 0.7383; 0.8271 0.2434 0.9783; 0.6796 0.1531 0.2666; 0.6870 0.9940 0.4989; 0.8339 0.2484 0.5087; 0.6754 0.1570 0.7271; 0.8285 0.4116 0.7382; 0.6479 0.4960 0.9892; 0.8467 0.9232 0.2661; 0.6842 0.5031 0.5114; 0.8296 0.7509 0.5129; 0.6755 0.6675 0.7410; 0.8446 0.9252 0.7373", "Nd": "0.1519 0.4051 0.2406; 0.9824 0.4875 0.9784; 0.1327 0.7610 0.0125; 0.1542 0.7662 0.4998; 0.3414 0.9873 0.0108; 0.5146 0.2588 0.0245; 0.3533 0.0099 0.4872; 0.3232 0.1601 0.7363; 0.5148 0.4032 0.7412; 0.3458 0.6776 0.2384; 0.3340 0.4867 0.4896; 0.3397 0.6757 0.7591; 0.6721 0.0022 0.9961; 0.8267 0.4032 0.2589; 0.8080 0.7626 0.9912; 0.6753 0.6665 0.2523", "N": "0.9996 0.0004 0.1841; 0.1635 0.2133 0.1777; 0.9875 0.1741 0.4303; 0.1236 0.4149 0.4529; 0.0018 0.0134 0.6832; 0.1298 0.2613 0.6808; 0.9987 0.1795 0.9314; 0.1874 0.3998 0.9460; 0.9835 0.5378 0.1903; 0.1466 0.7710 0.2443; 0.9689 0.6526 0.4533; 0.1442 0.9545 0.4368; 0.9938 0.4999 0.7085; 0.1356 0.7624 0.7224; 0.9742 0.6655 0.9169; 0.1451 0.9437 0.9300; 0.3446 0.0022 0.2421; 0.5094 0.2361 0.2459; 0.3189 0.2133 0.4412; 0.5458 0.4113 0.4378; 0.3336 0.9589 0.7053; 0.5217 0.2200 0.6513; 0.3281 0.1725 0.9490; 0.4868 0.4328 0.9468; 0.3548 0.4734 0.1992; 0.5193 0.7901 0.1618; 0.3622 0.6846 0.4614; 0.5450 0.9008 0.4371; 0.3098 0.4854 0.6997; 0.5351 0.7541 0.6793; 0.3342 0.6575 0.9901; 0.5133 0.8813 0.9103; 0.6822 0.9999 0.2207; 0.8299 0.2187 0.1656; 0.6856 0.1591 0.4436; 0.8326 0.4109 0.4774; 0.6771 0.9953 0.6830; 0.8316 0.2467 0.6866; 0.6765 0.1739 0.9032; 0.7875 0.3981 0.9208; 0.6447 0.4789 0.1672; 0.8571 0.7727 0.2082; 0.6775 0.6629 0.4641; 0.8479 0.9168 0.4511; 0.6930 0.5144 0.6848; 0.8332 0.7584 0.6952; 0.6360 0.6466 0.9221; 0.8615 0.9404 0.9137"}}, "run_times": ["one phase's search with PET-MAD, and its r²SCAN+rVV10 relaxations in our DFT code, 6 runs (96 atoms): 210 to 1,888 s each on 8 vCPUs (AMD EPYC, Intel Xeon).", "one route's r²SCAN+rVV10 relaxations and elastic bands in our DFT code, with starts and steps from PET-MAD (96 atoms): 1,681 s on 8 vCPUs (Intel Xeon).", "r²SCAN+rVV10 single points in our DFT code, with a search for lower electronic states and Bader charges (96 atoms): 765 s on 8 vCPUs (AMD EPYC).", "the phases, bands and saddle relaxed again in r²SCAN, in our DFT code, with steps from PET-MAD (96 atoms): 734 s on 8 vCPUs (Intel Xeon).", "r²SCAN single points in our DFT code, with a search for lower electronic states (96 atoms): 402 s on 8 vCPUs (Intel Xeon).", "the phases, bands and saddle relaxed again in PBEsol, in our DFT code, with steps from PET-MAD (96 atoms): 191 s on 8 vCPUs (Intel Xeon).", "PBEsol single points in our DFT code, with a search for lower electronic states (96 atoms): 197 s on 8 vCPUs (AMD EPYC).", "the phases, bands and saddle relaxed again in LDA, in our DFT code, with steps from PET-MAD (96 atoms): 536 s on 8 vCPUs (Intel Xeon).", "LDA single points in our DFT code, with a search for lower electronic states (96 atoms): 119 s on 8 vCPUs (AMD EPYC).", "HSE06 single points in our DFT code, with a search for lower electronic states (96 atoms): 1,393 s on 16 vCPUs (Intel Xeon)."]}